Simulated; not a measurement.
{"formula": "Cs2NaUBr6", "space_group": "Fm-3m", "property": "refractive index and optical absorption", "method": {"name": "r²SCAN+U by independent particles, moved to HSE06's gap, without excitons, local fields, phonons or spin–orbit coupling", "program": "dft", "known_error": "We have no test on magnets, and in our tests on 54 other crystals with direct gaps over 1.2 eV, it missed the refractive index measured below the gap by 3% on average."}, "notes": ["In a magnet one shift for all transitions is crude, and those within an ion's own shell, which colour many such crystals, are missing. With uranium, spin–orbit coupling could lower the edge by anything from almost nothing to about 1.2 eV, and no value from this spectrum is corrected for that. If p, d or f levels of uranium form a band edge, spin–orbit coupling mixes them, which can brighten a weak or forbidden transition, though not one that parity forbids. r²SCAN+U misplaces the f levels of uranium, so the transitions from or to them are unreliable.", "Spin–orbit coupling, which is left out, splits a partly filled f shell, and may change the gap and this spectrum markedly.", "The onsets share the error of HSE06's gap. We have no test on such magnets, and in our tests on four magnetic dioxides of actinides HSE06 missed the measured gap by 0.3 eV on average.", "The remaining notes are on the crystal's structure and ground state.", "The ground state's moments on uranium are the spins alone, without the orbital moments that spin–orbit coupling brings. The real moments on uranium, and their order, may be quite different, or they may vanish.", "In our tests on UO₂, CeO₂ and CeF₃, the gap in r²SCAN+U was about 1 to 3 eV too narrow (against the measured gaps in Chen and Kaltsoyannis, J. Phys. Chem. C 126, 11426, 2022; Lukens et al., Chemical Science, 2023; and Itoh et al., Journal of Luminescence, 2009).", "With spin–orbit coupling a gap in r²SCAN+U is usually too narrow, so it needn't be nearer the real one than the gap without.", "r²SCAN+U can choose the wrong magnetic order, or give one to a crystal that really has none."], "caution": "The crystal's structure or ground state is in some doubt; see the notes after the results.", "structure": {"cell": {"a": 11.56}, "sites": [["Cs", "8c", 0.25, 0.25, 0.25], ["Na", "4a", 0, 0, 0], ["U", "4b", 0.5, 0.5, 0.5], ["Br", "24e", 0.2494, 0, 0]], "relaxed_in": "r²SCAN+U (U = 1 eV on uranium)", "starting_structure": "a calculated one from the Alexandria database"}, "values": {"refractive_index_at_long_wavelengths": 1.75, "electronic_permittivity": 3.08, "refractive_index_at_589_nm": 1.81, "abbe_number": 15, "onset_of_direct_absorption_at_1_per_μm_eV": 2.98, "onset_above_band_gap_eV": 0.03, "onset_of_direct_absorption_at_10_per_μm_eV": 3.1, "direct_absorption_at_589_nm_per_μm": 0, "efficiency_of_an_ideal_solar_cell_0.5_μm_thick_by_direct_absorption_percent": 4.0}, "ground_state": {"method": "r²SCAN+U", "program": "dft", "energy_above_hull_meV_per_atom": 2, "magnetic_order": "ferromagnetic", "kind_of_order_is_decided_in_this_method": false}, "notes_on_the_results": {"notes": ["Every transition is moved up by 0.45 eV, which makes the least direct gap 2.98 eV, as in HSE06. The band gap in HSE06 is 2.95 eV, and without phonons nothing is absorbed between the two.", "The transition across r²SCAN+U's least direct gap, at Γ, is weak: its Kane energy 2|p|²/m is 0.33 eV, as a mean over polarisations. Several states lie at each end, and the Kane energy is summed over those at one end. The first transition at that point whose mean Kane energy is 1 eV or more lies 2.63 eV higher.", "Up to 10 eV, the mean ε₂, smoothed by 0.1 eV, has peaks of 1.0 at 3.2 eV, 4.1 at 6.7 eV, 3.8 at 7.7 eV and 4.2 at 9.3 eV.", "Sunlight (AM1.5G) offers 2.1 mA/cm² above the band gap of 2.95 eV, of which a film 500 nm thick on a mirror, with no reflection at its front, absorbs 1.7. With only the radiative loss of a perfect absorber with that gap, a film's efficiency would be 4.0%.", "The remaining notes are on the crystal's structure and ground state.", "The magnetic order is undecided, since the lowest states are too close to rank with confidence. The spins lie 8.2 Å or more apart and hardly couple, so they would be paramagnetic at all but the lowest temperatures.", "The gap depends on the order: in r²SCAN+U and on the same k-points, another state, with opposed spins and no net moment, has a gap that is 0.07 eV wider."]}, "run_times": {"this_property": ["HSE06 single point with band energies, 2 runs (10 atoms, 16 k-points, bands at 2 k-points, spin-polarised): 56 s to 1.7 min each on 16 vCPUs (Intel Xeon).", "PBEsol+U single point, 3 runs (10 atoms, 2×2×2 k-mesh, spin-polarised): 4 to 28 s each on 4 vCPUs, summing to 37 s.", "PBEsol+U search for the lowest filling of the orbitals (10 atoms, 2×2×2 k-mesh, spin-polarised, light settings): 2.3 min on 4 vCPUs (Intel Xeon).", "r²SCAN+U single point with independent-particle optics, 2 runs (10 atoms, 128 k-points, spin-polarised): 35 s (1 k-point for the optics, 38 empty bands) and 6.8 min (77 empty bands, k·p interpolation between the k-points) on 4 vCPUs (Intel Xeon).", "Together these used 83 vCPU-minutes."]}}